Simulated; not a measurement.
{"formula": "CuIn3Sb2Te2", "space_group": "P-4m2", "property": "second-order optical susceptibility", "method": {"name": "r²SCAN perturbation theory to third order, for the electrons at low frequency with the ions held, on the structure from r²SCAN+rVV10", "program": "The DFT code, with our own scripts for the figures over directions", "known_error": "The error of these figures isn't known, since our tests against measurement counted no such run."}, "notes": ["The response has local fields but no excitons, and keeps r²SCAN's own gap, which is about 0.2 eV on its k-mesh, though a mesh can miss the band edges.", "Copper's filled 3d levels lie too high in r²SCAN, which often makes the gap far too narrow, so the electrons' response may be several times too large.", "The remaining notes are on the crystal's structure and ground state.", "r²SCAN+rVV10 puts Cu's and Ag's filled d levels too high, so such a compound's gap is typically 0.6 to 1.1 eV too narrow, and can close.", "With spin–orbit coupling a gap in r²SCAN+rVV10 is usually too narrow, so it needn't be nearer the real one than the gap without."], "caution": "Some of these results are doubtful; see the notes after them.", "structure": {"cell": {"a": 4.518, "c": 12.637}, "sites": [["Cu", "1a", 0, 0, 0], ["In", "1d", 0, 0, 0.5], ["In", "2f", 0.5, 0.5, 0.2373], ["Sb", "2g", 0, 0.5, 0.3683], ["Te", "2g", 0, 0.5, 0.8983]], "relaxed_in": "r²SCAN+rVV10", "starting_structure": "a calculated one, made by putting other elements into a structure from the Materials Project or the Crystallography Open Database and relaxing it with the learned potential PET-OMat"}, "values": {"powder_d_pm_per_V": null, "largest_d_with_pump_and_harmonic_polarised_alike_pm_per_V": null}, "ground_state": {"method": "r²SCAN+rVV10", "program": "dft", "energy_above_hull_meV_per_atom": 13, "magnetic_order": "none"}, "notes_on_the_results": {"notes": ["This run failed a check, so its figures are only in these notes, as calculated, and aren't given as values. In r²SCAN+rVV10 the gap is only 0.13 eV, under our limit of 0.3 eV, below which a response of third order may be far off. In r²SCAN+rVV10 the least direct gap is only 0.13 eV, under our limit of 0.7 eV, below which a response of third order depends strongly on the gap, and may not be converged.", "d = χ⁽²⁾/2 in pm/V, with x, y and z along a, b and c: d₃₁ = +1150, and symmetry gives the rest.", "Kurtz and Perry's root mean square over orientations, as for a powder, is 972 pm/V. With the pump and its harmonic polarised alike, d reaches 1328 pm/V, at θ = 55° from z and φ = 0° from x.", "The electrons' refractive index at low frequency is 3.841 for light polarised across c and 3.881 along it. Miller's ratio, the powder's d over the cube of the mean susceptibility of 13.9, is 0.365 pm/V. The run bounds its own numerical error at 0.51 pm/V in an entry of d.", "Spin–orbit coupling, which this response leaves out, closes the crystal's calculated gap, and if it closes the real one these values don't hold."]}, "run_times": {"this_property": ["r²SCAN DFPT Raman tensors and χ⁽²⁾ with their ground state (8 atoms, 50 k-points, 1,536-point k-mesh for the density and further k-points of its own for the field's response): 24 min on 16 vCPUs (AMD EPYC)."]}}